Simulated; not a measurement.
{"formula": "CaYPd4Ga2", "space_group": "P-6m2", "property": "electric field gradients and quadrupole couplings", "method": {"name": "r²SCAN", "program": "our DFT code", "known_error": "In our tests on 74 crystals, 83 quadrupole couplings of various elements lay typically 10% from the measured ones, and within 25% four times in five, though small ones can be far off."}, "notes": ["The gradients are for atoms at rest. Vzz is the tensor's principal value of largest size. A coupling is the size of eQVzz/h, for the isotope's tabulated quadrupole moment Q (Stone, IAEA, INDC(NDS)-0833, 2021). A site's number counts its element's sites in the structure's order."], "caution": "Some of these results are doubtful; see the notes after them.", "structure": {"cell": {"a": 4.355, "c": 9.223}, "sites": [["Ca", "1a", 0, 0, 0], ["Y", "1d", "1/3", "2/3", 0.5], ["Pd", "2g", 0, 0, 0.3308], ["Pd", "2h", "1/3", "2/3", 0.1838], ["Ga", "2i", "2/3", "1/3", 0.2534]], "relaxed_in": "r²SCAN", "starting_structure": "a calculated one from the Open Quantum Materials Database"}, "values": {"sites": {"Ca": {"Vzz_1e21_V_per_m2": -2.49, "asymmetry": 0.0, "isotope": "43Ca", "quadrupole_coupling_size_MHz": 2.46, "highest_NQR_line_MHz": 0.527}, "Y": {"Vzz_1e21_V_per_m2": -5.21, "asymmetry": 0.0}, "Pd1": {"Vzz_1e21_V_per_m2": null}, "Pd2": {"Vzz_1e21_V_per_m2": 4.66, "asymmetry": 0.0, "isotope": "105Pd", "quadrupole_coupling_size_MHz": 74.4, "highest_NQR_line_MHz": 22.3}, "Ga": {"Vzz_1e21_V_per_m2": 10.0, "asymmetry": 0.0, "Vzz_axis": "along c", "isotope": "69Ga", "quadrupole_coupling_size_MHz": 41.4, "highest_NQR_line_MHz": 20.7}}}, "ground_state": {"method": "r²SCAN", "program": "our DFT code", "energy_above_hull_meV_per_atom": 34, "magnetic_order": "none"}, "notes_on_the_results": {"notes": ["In 10²¹ V/m², Vzz comes out as +0.1 (asymmetry 0.00) at Pd1. That isn't given as a value, since it changes much with the k-points.", "By Löwdin's projections, Ga's p orbital along the axis of Vzz holds 0.68 electrons, and the two across it 0.83 each on average. These counts move charge from anions to cations, so they compare only between sites with like neighbours, and to about 0.03 electron. In our tests an imbalance of under 0.2 electron followed the gradient poorly.", "The gradient at Pd2 is what is left of large parts that cancel. In our repeats of gradients over 0.3 × 10²¹ V/m² that passed our other checks, our DFT code's and VASP's sizes differed by over a quarter at 3 of 36 sites of Pd and 12 of 55 of Pt.", "At Ca, Y and Pd2, a coarser mesh of k-points may change the gradient by up to a quarter, or by 0.04 × 10²¹ V/m² where it is small."]}, "run_times": {"this_property": ["Our DFT code, r²SCAN single point with electric field gradients (8 atoms, 3,249 k-points): 19 s on 16 vCPUs (AMD EPYC).", "Our DFT code, r²SCAN single point with electric field gradients (8 atoms, 1,575 k-points): 35 s on 4 vCPUs (AMD EPYC).", "Our DFT code, r²SCAN single point (8 atoms, 864 k-points): 36 s on 4 vCPUs (AMD EPYC).", "Together these used 9.8 vCPU-minutes."]}}